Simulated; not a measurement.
{"formula": "LiAg2PuO4", "space_group": "P2/m", "property": "relaxed structure and formation energy", "method": {"name": "r²SCAN", "program": "dft", "known_error": "On compounds of Pa to Cm in our tests, with or without rVV10, it missed over 50 measured formation enthalpies by 0.07 to 0.08 eV per atom and 147 volumes by 2.2% on average."}, "notes": ["A learned potential took the relaxation's first steps, and DFT finished it. No distortion of lower symmetry was looked for, except any that an order of spins or orbitals brings, so the crystal may be unstable against one.", "The values with spin–orbit coupling rest on a further run, with no atom moved and the spins started along c. All the others leave it out. With Pa to Cm we haven't tested the coupling's effect on the formation energy against measurement, and it can differ much between functionals and between programs.", "The hull is built from a list of measured and predicted phases of these elements, in the same method. Most of those were relaxed by a learned potential and then loosely by DFT, which in a few left the potential's cell as it was.", "In our tests the cohesive energies of 22 transition metals missed by 0.4 eV per atom on average, and a compound carries its elements' errors in proportion.", "In our tests the cohesive energies of Th to Cm missed by up to 1 eV per atom.", "The density takes Pu's mass number as 244.", "A label such as Ag1 counts that element's sites, in the structure's order.", "The formation energy is relative to bcc Li, fcc Ag, distorted δ-Pu (not its usual form, antiferromagnetic in r²SCAN, unlike the real metal) and O₂ molecules.", "Our list of phases has no other structure of this formula, so none was compared.", "A partly filled 5f shell has several states in r²SCAN, and a calculation can end in one that is up to 0.1 eV per atom above the lowest, with another gap and another ranking of the magnetic orders.", "The moments on plutonium are the spins alone, without the orbital moment, which opposes the spin and is usually as large or larger. The real moments on plutonium, and their order, may be quite different, or they may vanish.", "Plutonium has no stable isotope, so this crystal is radioactive.", "Its gap is called direct or indirect in the zone of the magnetic cell, which is twice as large as the crystal's primitive cell and folds its bands. r²SCAN puts the filled 5f levels of plutonium too high and the empty ones too low, so the real gap may be much wider than r²SCAN's, as it was by 1.5 to 2 eV in our tests of three dioxides.", "r²SCAN can choose the wrong magnetic order, or give one to a crystal that really has none."], "values": {"formation_energy_eV_per_atom": -1.816, "energy_above_hull_meV_per_atom": 28, "cohesive_energy_eV_per_atom": 4.56, "band_gap_eV": 1.0, "gap_is_direct": false, "least_direct_gap_eV": 1.04, "density_g_per_cm3": 7.67, "volume_Å3_per_atom": 14.36, "magnetic_order": "antiferromagnetic", "kind_of_order_is_decided_in_this_method": true, "net_moment_μB_per_formula_unit": 0.0, "formation_energy_with_spin_orbit_eV_per_atom": -1.853, "band_gap_with_spin_orbit_eV": 0.99, "dimensions_of_bonding": 3, "is_polar": false, "nearest_neighbours_Å": {"Pu–O": 1.97, "Li–O": 2.03, "Ag–O": 2.06}, "neighbours": {"Li": "6 O (2 at 2.03 and 4 at 2.26 Å) [LiO₆ octahedron, uneven bonds, angles 78 to 102°]", "Ag1": "2 O at 2.06 Å (180° apart) and 4 Ag at 3.15 Å", "Ag2": "2 O at 2.06 Å (180° apart) and 4 Ag at 3.15 Å", "Pu": "6 O (2 at 1.97 and 4 at 2.24 Å, the nearest two 180° apart) [PuO₆ octahedron, uneven bonds, angles 76 to 104°]", "O1": "1 Li at 2.03 Å, 1 Ag at 2.06 Å and 2 Pu at 2.24 Å", "O2": "1 Pu at 1.97 Å, 1 Ag at 2.06 Å and 2 Li at 2.26 Å"}, "shortest_distances_of_other_pairs_Å": {"Li–Pu": 3.15, "Li–Ag": 3.52, "Ag–Pu": 3.52, "Li–Li": 3.53, "Pu–Pu": 3.53}, "lowest_mixture_of_other_formulas": [{"formula": "Li2Ag3PuO6", "space_group": "C2/m", "share_of_atoms": 0.333, "formation_energy_eV_per_atom": -1.558, "structure_is_from": "Alexandria"}, {"formula": "PuO2", "space_group": "Fm-3m", "share_of_atoms": 0.25, "formation_energy_eV_per_atom": -3.581, "structure_is_from": "the Materials Project"}, {"formula": "Ag2O", "space_group": "Pn-3m", "share_of_atoms": 0.25, "formation_energy_eV_per_atom": -0.148, "structure_is_from": "the Materials Project"}, {"formula": "Li5PuO6", "space_group": "C2/m", "share_of_atoms": 0.167, "formation_energy_eV_per_atom": -2.358, "structure_is_from": "Alexandria"}], "energy_above_that_mixture_meV_per_atom": 28}, "structure": {"cell": {"a": 5.21, "b": 3.527, "c": 6.559, "beta": 107.63}, "sites": [["Li", "1a", 0, 0, 0], ["Ag", "1f", 0, 0.5, 0.5], ["Ag", "1g", 0.5, 0, 0.5], ["Pu", "1e", 0.5, 0.5, 0], ["O", "2m", 0.3972, 0, 0.1715], ["O", "2n", 0.1158, 0.5, 0.83]], "relaxed_in": "r²SCAN", "before_relaxation": {"source": "a calculated one from the Alexandria database", "space_group": "P2/m", "cell": {"a": 5.388, "b": 3.492, "c": 6.587, "beta": 106.69}, "sites": [["Li", "1a", 0, 0, 0], ["Ag", "1f", 0, 0.5, 0.5], ["Ag", "1g", 0.5, 0, 0.5], ["Pu", "1e", 0.5, 0.5, 0], ["O", "2m", 0.3919, 0, 0.1687], ["O", "2n", 0.1268, 0.5, 0.8309]]}}, "notes_on_the_results": {"notes": ["Through its 6 O, Li shares edges with 2 Li and 4 Pu. Through its 6 O, Pu shares edges with 4 Li and 2 Pu. That count leaves out Ag."]}, "run_times": {"relaxation_and_ground_state": ["The learned potential PET-OMat, first guess at the structure, which DFT may not use (8 atoms): 9 s on 4 vCPUs (AMD EPYC).", "r²SCAN single point, 7 runs (8 atoms): from 18 s (168 k-points, light settings) to 96 s (160 k-points, spin-polarised, light settings) on 4 vCPUs (Intel Xeon), summing to 6.9 min.", "r²SCAN single point, 22 runs (spin-polarised): from 17 s (16 atoms, 80 k-points, light settings) to 2.1 min (32 atoms, 40 k-points, light settings) on 16 vCPUs (Intel Xeon), summing to 16 min.", "r²SCAN relaxation, 2 runs (spin-polarised): 46 s (16 atoms, 40 k-points, 6 steps) and 79 s (8 atoms, 168 k-points, 9 steps) on 16 vCPUs (Intel Xeon).", "r²SCAN single point with band energies, 2 runs (16 atoms, 168 k-points, spin-polarised): 29 s (bands at 104 k-points) and 41 s (bands at 21 k-points) on 16 vCPUs (Intel Xeon).", "r²SCAN single point with band energies (16 atoms, 24 k-points, bands at 12 k-points, spin-polarised): 47 s on 4 vCPUs (Intel Xeon).", "r²SCAN+SOC single point with band energies (16 atoms, 24 k-points, bands at 12 k-points): 2.2 min on 16 vCPUs (Intel Xeon).", "Together these used 6.1 vCPU-hours."]}}